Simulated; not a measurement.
{"formula": "CuMnTe3", "space_group": "P-1", "property": "Bader charges", "method": {"name": "r²SCAN, with Bader's analysis of the density", "program": "our DFT code", "known_error": "In our tests on over 100 crystals, our DFT code's and VASP's mean charges of an element differed by 0.01 e in the median, and by about 0.3 e at most, in perchlorates, where our DFT code's match a calculation with all the electrons."}, "notes": ["A Bader charge is not an oxidation state: in a salt it's usually smaller, and in an alloy it also counts how the atoms share the space.", "Our own script averages the atoms' charges, and gives any maximum of the density on a bond between two like atoms of a non-metal or metalloid to those atoms.", "Electrons between the atoms, as in an electride, count as an atom's unless the density has a maximum there.", "The values leave out spin–orbit coupling.", "The remaining notes are on the crystal's structure and ground state.", "r²SCAN can give a metal moments that are too large, or that the real one lacks, and can choose the wrong order."], "structure": {"cell": {"a": 6.75, "b": 6.888, "c": 6.89, "alpha": 63, "beta": 89.13, "gamma": 64.06}, "sites": [["Cu", "2i", 0.0951, 0.2694, 0.4145], ["Mn", "2i", 0.3296, 0.8245, 0.0109], ["Te", "2i", 0.0686, 0.9882, 0.267], ["Te", "2i", 0.2698, 0.2909, 0.7599], ["Te", "2i", 0.4147, 0.3509, 0.2451]], "relaxed_in": "r²SCAN", "starting_structure": "a calculated one from the Alexandria database"}, "values": {"mean_charges_e": {"Cu": 0.28, "Mn": 0.86, "Te": -0.38}, "mean_basin_volumes_Å3": {"Cu": 14.6, "Mn": 12.6, "Te": 32.6}}, "ground_state": {"method": "r²SCAN", "program": "our DFT code", "energy_above_hull_meV_per_atom": 104, "magnetic_order": "ferromagnetic"}, "notes_on_the_results": {"notes": ["The remaining notes are on the crystal's structure and ground state.", "The crystal's relaxation began in space group R-3 with 10 atoms in the primitive cell, and didn't keep that symmetry."]}, "run_times": {"this_property": ["Our DFT code, r²SCAN single point with Bader charges (20 atoms, 196 k-points, spin-polarised): 7.8 min on 16 vCPUs (Intel Xeon)."]}}